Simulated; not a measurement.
{"formula": "Er3CuGeS7", "space_group": "P6_3", "property": "piezoelectric response", "method": {"name": "r²SCAN, from the Berry phases and stresses of strained cells, the Born charges and the vibrations at Γ, at 0 K", "program": "our DFT code", "known_error": "In our tests of r²SCAN on three crystals like wurtzite, d₃₃ was 2 to 20% from the measured one, and a soft crystal's coefficients, or those whose electrons' and atoms' parts largely cancel, can be much further off; none of those tests used our PAW files with 4f in the core."}, "notes": ["The coefficients are the independent ones of one domain, in Voigt's notation, with x along a and y in the plane of a and b. e is for a held strain, and d for a free crystal. Both change sign in the inverted crystal.", "The remaining notes are on the crystal's structure and ground state.", "Er is calculated as trivalent, with its 4f electrons held in the core, so their moment and levels are left out. Its PAW file is pslibrary's, regenerated with an added f projector that was set by agreement with VASP.", "r²SCAN puts Cu's and Ag's filled d levels too high, so such a compound's gap is typically 0.6 to 1.1 eV too narrow, and can close."], "values": {"largest_longitudinal_e_C_per_m2": 1.57, "largest_longitudinal_d_pC_per_N": 52.4, "largest_shear_d_pC_per_N": 55.4, "size_of_hydrostatic_d_pC_per_N": 17.0, "largest_longitudinal_g_mV_m_per_N": 235, "largest_thickness_coupling_k2_percent": 21.8, "largest_shear_thickness_coupling_k2_percent": 23.7, "largest_clamped_film_e31f_C_per_m2": 1.57, "largest_harvesting_figure_GPa": 14.1, "e_C_per_m2": {"e14": 0.09, "e15": 0.29, "e31": 0.25, "e33": -1.57}, "d_pC_per_N": {"d14": 2.1, "d15": 7.1, "d31": 17.7, "d33": -52.4}, "elastic_constants_GPa": {"C11": 134, "C12": 43.5, "C13": 55.2, "C33": 67.3, "C44": 40.9}}, "structure": {"cell": {"a": 9.706, "c": 5.886}, "sites": [["Er", "6c", 0.1407, 0.3593, 0], ["Cu", "2a", 0, 0, 0.086], ["Ge", "2b", "1/3", "2/3", 0.4199], ["S", "2b", "1/3", "2/3", 0.7938], ["S", "6c", 0.0961, 0.5735, 0.2586], ["S", "6c", 0.1068, 0.2609, 0.5589]], "relaxed_in": "r²SCAN", "starting_structure": "a calculated one from the Materials Project"}, "ground_state": {"method": "r²SCAN", "program": "our DFT code", "energy_above_hull_meV_per_atom": 0, "magnetic_order_without_4f_moments": "none"}, "notes_on_the_results": {"notes": ["The longitudinal e is largest in size along c, at −1.57 C/m². Of that, −0.08 comes from the electrons with the atoms held, and −1.49 from the atoms' shifts, to which the vibration at 188 cm⁻¹ (76% S and 19% Er, by kinetic energy) gives −1.09.", "A plate's most nearly longitudinal thickness vibration has a coupling k² of up to 21.8%, with the plate's normal along c. Along it, the static permittivity with the cell held is 14.9, and the stiffness against stretching is 67 GPa. A shear thickness vibration's k² is up to 23.7%, with the normal along any direction 31° from c. Its motion is along (x, y, z) = (0.72, −0.02, −0.70) if the normal lies between x and z, with an e of 0.92 C/m² in size and a stiffness at zero field of 20.6 GPa. The static permittivity along that normal is 14.9.", "In a film that its substrate holds in the plane, the transverse coefficient e₃₁,f, which is the charge on its faces for a stretch in the plane, is up to 1.57 C/m² in size, with the film's normal along any direction 16° from c. With that normal, e₃₁,f is +1.57 C/m² for a stretch along (x, y, z) = (−0.02, 1.00, 0.01) if the normal lies between x and z, against +1.21 for one across that. Of the +1.57, +0.06 comes from the electrons with the atoms held, and +1.51 from the atoms' shifts, to which the vibration at 188 cm⁻¹ (76% S and 19% Er, by kinetic energy) gives +0.75. The harvesting figure e₃₁,f²/ε is up to 14.1 GPa, with the normal along c, where e₃₁,f is 1.54 C/m² in size and the film's relative permittivity is 19.0.", "In size, the largest longitudinal d is 52.4 pC/N, along c. The largest voltage coefficient g of a plate with electrodes on its faces, which is d over the free crystal's permittivity, both along its normal, is 235 mV m/N, along c. The largest shear coefficient of any cut is 55.4 pC/N in size, with the field along any direction 34° from c, and the shear in a plane that contains the field. The hydrostatic coefficient, which is the polarisation that an equal pressure on all sides gives, is 17.0 pC/N in size. For a field along the polar axis, in whichever sense gives the larger result, the least of the three principal strain coefficients is −17.7 pC/N."]}, "run_times": {"this_property": ["Our DFT code, r²SCAN DFPT Γ-point phonons, permittivity and Born charges with their ground state (24 atoms, 45 k-points, 288-point k-mesh for the field's response in a reduced basis): 34 min on 16 vCPUs (Intel Xeon).", "Our DFT code, r²SCAN single point with Berry-phase polarisation, 3 runs (24 atoms, 45 k-points): 54 to 86 s each on 4 vCPUs (Intel Xeon), summing to 3.8 min.", "Our DFT code, r²SCAN single point with Berry-phase polarisation, 2 runs (24 atoms, 45 k-points): 28 to 44 s each on 16 vCPUs (Intel Xeon).", "Together these used 9.7 vCPU-hours."]}}